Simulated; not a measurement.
{"title": "Br• taking H from (*Ge)₂(*SiH)GeH, on Si₀.₅Ge₀.₅(100)-(2×1), with one H on each dimer atom", "sort": "abstraction by a radical", "process": "chemical etching, by neutral molecules or atoms in a vacuum, with no ions, light or solvent", "equation": "(*Ge)₂(*SiH)GeH + Br(g) → (*Ge)₂(*SiH)Ge• + HBr(g)", "notation": "A star marks an atom that is bound to the rest of the solid, a dot a dangling bond, and (g) one molecule or atom in the gas.", "surface": "Si₀.₅Ge₀.₅(100)-(2×1), with one H on each dimer atom.", "molecules": ["Br, bromine atom"], "series": [{"series": "A radical takes an atom from the surface (the surface: Si₀.₅Ge₀.₅(100)-(2×1), with one H on each dimer atom; the site: 1; the bond: to H; the atom's end groups: H; the atom's bonds to the solid: 3)", "what_changes": "the etchant", "here": "Br"}, {"series": "A radical takes an atom from the surface (the etchant: Br; the atom's end groups: H; the atom's bonds to the solid: 3; the kind of bond: an end group's)", "what_changes": "the surface and its site", "here": "Si₀.₅Ge₀.₅(100)-(2×1), with one H on each dimer atom; site 1; (*Ge)₂(*SiH)GeH; bond to H"}], "method": {"slab": "The slab was cut from the bulk crystal, with 7 atomic layers and an H-capped back. The lowest 2 layers and their H are held. For this record DFT relaxed all but the 32 held atoms of the slab's 80 (Ge₂₈Si₂₈H₂₄), in a periodic cell of 11.07 by 11.07 Å at 90° (1.22 nm²) that is 27.5 Å high. The cell's sides and the held atoms' places were set beforehand, with our DFT code, another plane-wave PAW code.", "dft": "Plane-wave PAW DFT in VASP 6.6.1, with a cutoff of 500 eV, a 2×2 mesh of k-points shifted from Γ by 0.5 and 0.5 of a step, Gaussian smearing of 0.01 eV and a dipole correction. Each gas is one molecule in a box, at the same cutoff. The PAW datasets are VASP's Br_GW, Ge_GW, Ge_d, H_GW and Si, whose projectors are applied in real space on slabs. Of an element's two, the one with the d shell as valence is for its atoms in the bonds that the search named, those that leave, those bound to N, O or F before the step, and a gas's. Structures were converged on r²SCAN+rVV10's own forces, to 0.03 eV/Å unless a doubt says otherwise, by our optimiser, in which a learned potential only chooses the next point. Each energy is then a single point from a fresh start, with its total moment held at a whole number. Where a closed shell on a slab had orbitals that polarise easily, or a narrow gap, a start with opposed moments was tried too, and a triplet if that won, if the gap was narrow or, in r²SCAN+rVV10, if one atom had filled and empty levels close together. A molecule with a small gap was tried at other total moments. Other methods began from r²SCAN+rVV10's moments, and on a slab kept an open shell's total. The lowest state is given, and that search can miss a lower one. The values in HSE06-D3(BJ), rev-vdW-DF2 and RPBE are such single points on r²SCAN+rVV10's structures, and not those methods' own minima or saddles. RPBE has no dispersion term, so can put a state that dispersion binds, as it does a large adsorbed molecule, far too high. Short launches in RPBE start each run, seed its spins, and print the charges of r²SCAN+rVV10's orbitals, which they then hold still. Their energies and forces, of which VASP can warn, aren't used. HSE06's exact exchange is on VASP's coarser grid (PRECFOCK = Fast), which by an estimate puts about 1% of such cases off by 0.02 to 0.05 eV, or over 10% of a small value.", "search": "Paths were searched with the potential PET-MAD (PET-MAD-S 1.6, learned from r²SCAN without spin), with D3(BJ) added. From 1 choice of reacting atoms it relaxed 80 poses with the bonds half made, tried to climb from 3 of them to saddles, and drove the bonds from 10 other starts, and found 10 paths, repeats included. One of the lowest paths was then tried in DFT. A lower path, or another reaction altogether, may exist. Any barrier between the gas and the path's start wasn't searched for in DFT. Beside those counts, a second search from 25 new starts, with another learned potential, offered DFT one further path. The lowest product was also sought by a second search, from new starts.", "clusters": "A value “on a cluster” is the slab's in HSE06-D3(BJ), plus the named method's less HSE06-D3(BJ)'s on H10BrGe3Si, which is cut from each structure around the reacting atoms, with H on its 8 cut bonds. A gas is its own cluster. Those runs are PySCF's, all-electron and scalar-relativistic (X2C), with density fitting and no counterpoise correction. The functionals are in x2c-TZVPPall with added diffuse functions, and the VV10 and rVV10 terms are evaluated on densities that were converged without them. CCSD(T) is on restricted Hartree–Fock orbitals in x2c-TZVPPall, with a frozen core, and without the empty natural orbitals that MP2 and HSE06 hardly fill. MP2 adds those orbitals and the step to x2c-QZVPPall with diffuse functions, without extrapolating. Whatever the cluster leaves out, such as most of a molecule's binding by dispersion, stays the hybrid's. As a test of the cut, the change from r²SCAN+rVV10 to HSE06-D3(BJ) in the reaction energy differs by 0.04 eV between cluster and slab, or 4% of that value. In six steps of deposition, ωB97M-V's values on a cluster lay a mean 0.07 eV (6%) from its values on the whole slab in our DFT code, mostly binding more, and 0.19 eV (25%) for one adsorption.", "zero_point_terms": "They are harmonic, from the vibrations of 7 atoms at and around the reacting bonds, with all the others held. DFT's are from central differences of 0.03 Å, which soften the turning of an X–H, so that a free H₂'s or HF's reads up to about 200i cm⁻¹. "}, "known_errors": ["For five abstractions of H from silanes and germane by H or Br atoms in the gas, whose measured activation energies are 0.03 to 0.22 eV, r²SCAN+rVV10 and HSE06-D3(BJ) gave no barrier, and CCSD(T) on r²SCAN+rVV10's paths was 67% too low, so all missed our mark. These checks, and any counts of repeated searches, are from calculations in our DFT code, another code. The quickest 26 of 28 steps that were searched afresh in both codes had the same sort of outcome, though in one a search found only a part of the path. Their r²SCAN+rVV10 barriers and other energies differed by a mean 0.018 eV (under 2%), and by at most 0.05 eV but for two reaction energies (0.13 and 0.28 eV), whose searches probably found different products. The other 2 weren't compared.", "In a random 44 steps with a whole barrier, a harder search from another seed moved that by a mean 0.04 eV (3%), and lowered no highest saddle by over 0.05 eV, but in two it found only a barrier 0.3 or 0.5 eV (5 or 48%) higher. Of eight with a partial or stray path, it lowered one by 1.05 eV (75% of those barriers' mean). Of 11 with no barrier, it gave a saddle in one. ", "Energies are electronic ones, extrapolated to no smearing, with no zero-point, thermal or entropy terms and no spin–orbit coupling. They hold for this slab and coverage, and the slab's size wasn't varied for this case."], "doubts": ["Semilocal DFT spreads an unpaired electron too widely, which usually lowers a radical's barriers, and can remove them.", "Spin–orbit coupling is left out. It lowers a free halogen atom more than a bound one, so energies from the gas are too low, slightly for Cl and most for I.", "The alloy is one random arrangement, with each layer half Ge and every dimer Si–Ge, whereas Ge gathers at a real face."], "reacting_bonds": {"mechanism_searched": "The radical takes H from Ge, and leaves with it.", "site_and_mechanism": "directly", "bonds_to_form": ["Br81–H76"], "bonds_to_break": ["Ge52–H76"]}, "outcome": "No barrier was found along this path. DFT followed it downhill to the reacted state. It starts 0.32 eV below the reactants apart, with the gas's nearest atom 3.1 Å from one of the surface's. The step's largest rise is from the path's end to the products apart.", "values": [{"quantity": "barrier from the path's start to its end", "definition": "No saddle was found, in r²SCAN+rVV10. The other methods didn't test that.", "eV": {"r²SCAN+rVV10": 0.0}}, {"quantity": "largest rise", "definition": "Each method's own largest rise from one state to a later one, between the reactants and the products, among the states that it calculated. In r²SCAN+rVV10 it's from the path's end to the products apart.", "eV": {"r²SCAN+rVV10": 0.28, "CCSD(T) on a cluster": 0.19, "HSE06-D3(BJ)": 0.33, "rev-vdW-DF2": 0.3, "RPBE": 0.0, "ωB97M-V on a cluster": 0.19}, "agreement": "The slab's 3 methods with dispersion span 0.05 eV, or 18% of r²SCAN+rVV10's value.", "zero_point_term_to_add_eV": {"r²SCAN+rVV10": 0.0}}, {"quantity": "reaction energy", "definition": "The energy of the products apart less that of the reactants apart. It's negative where the step releases energy. The surface after was relaxed from this path's end, and may not be in its lowest form.", "eV": {"r²SCAN+rVV10": -0.83, "CCSD(T) on a cluster": -0.69, "HSE06-D3(BJ)": -0.81, "rev-vdW-DF2": -0.88, "RPBE": -0.89, "ωB97M-V on a cluster": -0.69}, "agreement": "The slab's 3 methods with dispersion agree on the sign, and span 0.07 eV, or 8% of r²SCAN+rVV10's value. RPBE, without dispersion, has the same sign as r²SCAN+rVV10.", "zero_point_term_to_add_eV": {"r²SCAN+rVV10": -0.04}}, {"quantity": "reaction energy before anything leaves", "definition": "The energy of the path's end less that of the reactants apart.", "eV": {"r²SCAN+rVV10": -1.11, "CCSD(T) on a cluster": -0.88, "HSE06-D3(BJ)": -1.13, "rev-vdW-DF2": -1.18, "RPBE": -0.87, "ωB97M-V on a cluster": -0.88}, "agreement": "The slab's 3 methods with dispersion agree on the sign, and span 0.07 eV, or 6% of r²SCAN+rVV10's value. RPBE, without dispersion, has the same sign as r²SCAN+rVV10.", "zero_point_term_to_add_eV": {"r²SCAN+rVV10": -0.03}}, {"quantity": "desorption energy of what leaves", "definition": "The energy of the products apart less that of the path's end. It includes the surface's relaxation afterwards, and no barrier to it was searched for.", "eV": {"r²SCAN+rVV10": 0.28, "CCSD(T) on a cluster": 0.19, "HSE06-D3(BJ)": 0.33, "rev-vdW-DF2": 0.3, "RPBE": -0.01, "ωB97M-V on a cluster": 0.19}, "agreement": "The slab's 3 methods with dispersion agree on the sign, and span 0.05 eV, or 18% of r²SCAN+rVV10's value.", "zero_point_term_to_add_eV": {"r²SCAN+rVV10": 0.0}}], "notes": ["A separate search over sites and conformers found no product of this equation alone that lies more than 0.05 eV below this path's."], "states": {"about": "All of these are r²SCAN+rVV10's, unless a key names another method. An atom's number is its place in the cell, and a bonded neighbour is any atom within about 1.3 times the sum of the covalent radii, which at a saddle can be a mere contact. Energies count from the surface before the step, with any arriving gas far away. Stiff vibrations are the harmonic ones above 1300 cm⁻¹, of the atoms around the reacting bonds alone. An atom's moment is that within its Voronoi cell. A slab's gap and edges are those of the whole thin slab at its k-points, surface states and underside included, so they aren't the material's own. Those points omit Γ, so they can overstate even the slab's gap, and serve only to compare states. Where a molecule has no bound empty level, its LUMO is a state of its box. The dipole is the whole cell's, and is positive where its positive end is on top. Bader's charges are left out where their basins were doubtful, and on a slab with covalent bonds between like atoms, where their signs can mislead. Hirshfeld's are on another scale, and are usually several times smaller. ", "in_order": [{"state": "the surface before the step", "is": "a minimum", "lengths_Å": {"Ge52–H76": 1.54}, "stiff_vibrations_per_cm": [2055, 2156], "bonded_neighbours_Å": {"Ge52": "H76 1.54, Ge44 2.44, Ge45 2.45, Si49 2.45", "H76": "Ge52 1.54"}, "hirshfeld_charges_e": {"Ge52": 0.06, "H76": -0.06}, "gap_eV": {"r²SCAN+rVV10": 1.68, "HSE06-D3(BJ)": 2.07}, "band_edges_from_the_vacuum_eV": {"r²SCAN+rVV10": {"highest_filled": -5.06, "lowest_empty": -3.38}, "HSE06-D3(BJ)": {"highest_filled": -5.27, "lowest_empty": -3.2}}, "dipole_e_Å": 0.01}, {"state": "the arriving gas", "is": "an atom of Br", "bonded_neighbours_Å": {"Br81": "none"}, "hirshfeld_charges_e": {"Br81": 0.0}, "moments_muB": {"molecule": 1.0, "Br81": 1.0}}, {"state": "the path's start", "is": "no minimum, but the point from which DFT's free relaxation began, as the potential's search placed it", "energy_eV": -0.32, "lengths_Å": {"Br81–H76": 3.08, "Ge52–H76": 1.53}}, {"state": "the path's end", "is": "a minimum", "energy_eV": -1.11, "lengths_Å": {"Br81–H76": 1.49, "Ge52–H76": 2.17}, "stiff_vibrations_per_cm": [1849, 2163], "bonded_neighbours_Å": {"Ge52": "Ge44 2.44, Ge45 2.45, Si49 2.46", "H76": "Br81 1.49", "Br81": "H76 1.49"}, "hirshfeld_charges_e": {"Ge52": 0.03, "H76": 0.01, "Br81": -0.09}, "moments_muB": {"cell": 1.0, "Ge52": 0.37, "H76": 0.15, "Br81": 0.11}, "gap_eV": {"r²SCAN+rVV10": 0.73, "HSE06-D3(BJ)": 1.08}, "dipole_e_Å": -0.23}, {"state": "the surface after the step", "is": "a minimum", "stiff_vibrations_per_cm": [2157], "bonded_neighbours_Å": {"Ge52": "Ge44 2.45, Ge45 2.46, Si49 2.46"}, "hirshfeld_charges_e": {"Ge52": 0.01}, "moments_muB": {"cell": 1.0, "Ge52": 0.59}, "gap_eV": {"r²SCAN+rVV10": 0.89, "HSE06-D3(BJ)": 1.23}, "band_edges_from_the_vacuum_eV": {"r²SCAN+rVV10": {"highest_filled": -4.98, "lowest_empty": -4.09}, "HSE06-D3(BJ)": {"highest_filled": -5.14, "lowest_empty": -3.91}}, "dipole_e_Å": -0.01}, {"state": "the leaving gas", "is": "a molecule of HBr", "lengths_Å": {"Br81–H76": 1.42}, "stiff_vibrations_per_cm": [2646], "bonded_neighbours_Å": {"H76": "Br81 1.42", "Br81": "H76 1.42"}, "hirshfeld_charges_e": {"H76": 0.09, "Br81": -0.09}, "homo_lumo_gap_eV": {"r²SCAN+rVV10": 6.78, "HSE06-D3(BJ)": 7.31}}]}, "structures": {"about": "Positions in Å of the reacting groups and the atoms that hold them, with the vacuum along +z. The minima and saddles are r²SCAN+rVV10's. The slab is periodic in its plane, so two bonded atoms may be printed a cell apart.", "the path's start": "Ge44 6.83 1.44 13.96; Ge45 9.63 4.24 13.87; Si49 6.07 5.08 15.15; Ge52 7.78 3.33 15.21; H76 8.20 2.98 16.64; Br81 8.24 3.19 19.72", "the path's end": "Ge44 6.82 1.41 13.94; Ge45 9.64 4.24 13.85; Si49 6.04 5.10 15.12; Ge52 7.75 3.33 15.12; H76 9.01 2.88 16.83; Br81 10.10 2.60 17.79"}, "run_times": ["search for the step's paths with the learned potential PET-MAD and D3(BJ) (81 atoms): 239 s on 16 vCPUs (AMD EPYC).", "starts for a second search with the learned potential PET-MAD and D3(BJ) (81 atoms): 184 s on 8 vCPUs (AMD EPYC).", "searches for saddles and their ends with a learned potential, and not DFT (81 atoms): 4 s on one shared H100.", "single points on a second search's paths with the learned potential PET-MAD and D3(BJ) (81 atoms): 34 s on 4 vCPUs (AMD EPYC).", "search for the lowest product with the learned potential PET-MAD and D3(BJ) (81 atoms): 82 s on 16 vCPUs (AMD EPYC).", "first guesses at the step's saddles with the learned potential PET-MAD and D3(BJ) (81 atoms): 283 s on 16 vCPUs (AMD EPYC).", "relaxations with a learned potential, and not DFT (79 atoms): 4 s on one shared H100.", "checks of the proposed structures with the learned potential PET-MAD and D3(BJ) (81 atoms): 29 s on 8 vCPUs (AMD EPYC).", "single points of a molecule or a capped cluster in HSE06-D3(BJ), ωB97M-V, r²SCAN+rVV10, in a triple-zeta basis, in PySCF, 5 runs (1 to 15 atoms): 7 to 326 s each on 8 vCPUs (AMD EPYC, Intel Xeon).", "CCSD(T) of a molecule or a capped cluster in a triple-zeta basis, with MP2 in a quadruple-zeta one, in PySCF, 3 runs (1 to 14 atoms): 8 to 247 s each on 8 vCPUs (AMD EPYC, Intel Xeon).", "CCSD(T) of a molecule or a capped cluster in a triple-zeta basis, with MP2 in a quadruple-zeta one, in PySCF, in which at least one calculation stopped for want of memory (15 atoms): 311 s on 16 vCPUs (AMD EPYC).", "CCSD(T) of a molecule or a capped cluster in a triple-zeta basis, with MP2 in a quadruple-zeta one, in PySCF (15 atoms): 2,936 s on 32 vCPUs (AMD EPYC).", "CCSD(T) of a molecule or a capped cluster in a triple-zeta basis, with MP2 in a quadruple-zeta one, in PySCF (13 atoms): 1,432 s on 16 vCPUs (AMD EPYC)."]}